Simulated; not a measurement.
{"formula": "Cs2GeS4", "space_group": "C2/m", "property": "band gap", "method": {"name": "HSE06, without phonons or spin–orbit coupling, but for the values that name the coupling", "program": "dft", "known_error": "In our tests on 150 semiconductors to which it gave 1 to 4 eV, HSE06 missed the measured gap by 0.3 eV on average, and was up to about 1 eV too narrow in ionic ones."}, "notes": ["HSE06's band edges were sought on its k-mesh, at points where the ground state's bands lie at or near their edges, and where its own levels pointed to a narrower gap. So a place that symmetry doesn't fix is usually taken from those bands, and is only rough.", "Coordinates of k are in the reciprocal axes of the conventional cell."], "caution": "The crystal's structure or ground state is in some doubt; see the notes after the results.", "structure": {"cell": {"a": 14.688, "b": 7.335, "c": 9.768, "beta": 122.42}, "sites": [["Cs", "4i", 0.0841, 0, 0.3493], ["Cs", "4i", 0.336, 0, 0.2122], ["Ge", "4i", 0.3427, 0, 0.7968], ["S", "4i", 0.1858, 0, 0.765], ["S", "4i", 0.3744, 0, 0.6067], ["S", "8j", 0.0795, 0.2559, 0.0306]], "relaxed_in": "r²SCAN+rVV10", "starting_structure": "a measured one from the Crystallography Open Database"}, "values": {"band_gap_eV": 3.42, "gap_type": "indirect", "valence_top_at": "zone-boundary point k = (1, 0, 0)", "conduction_bottom_at": "near k = (0.59, 0, −0.68)", "least_direct_gap_eV": 3.46, "least_direct_gap_at": "near k = (0.69, 0, −0.73)", "band_gap_with_spin_orbit_eV": 3.41}, "ground_state": {"method": "r²SCAN+rVV10", "program": "dft", "energy_above_hull_meV_per_atom": 0, "band_gap_eV": 2.71, "magnetic_order": "none"}, "notes_on_the_results": {"notes": ["At their nearest, the two edges' k-points lie 0.22 Å⁻¹ apart.", "The gap with spin–orbit coupling is HSE06's, less the 0.01 eV that the coupling takes from the gap in r²SCAN on this structure.", "The remaining notes are on the crystal's structure and ground state.", "Learned potentials relaxed some other structures of this formula and put them higher, and DFT didn't calculate them, so one may still be lower."]}, "run_times": {"this_property": ["HSE06 single point with band energies (14 atoms, 3×3×3 k-mesh, bands at 7 k-points): 28 s on 16 vCPUs (AMD EPYC).", "r²SCAN single point (14 atoms, 3×3×3 k-mesh): 7 s on 4 vCPUs (AMD EPYC).", "r²SCAN single point (14 atoms, 96 k-points): 7 s on 16 vCPUs (AMD EPYC).", "r²SCAN single point with band energies, 2 runs (14 atoms, 3×3×3 k-mesh): 7 s (bands at 33 k-points) and 11 s (bands at 65 k-points) on 16 vCPUs (AMD EPYC).", "r²SCAN single point with band energies (14 atoms, 3×3×3 k-mesh, bands at 23 k-points): 21 s on 4 vCPUs (AMD EPYC).", "r²SCAN+SOC single point with band energies (14 atoms, 3×3×3 k-mesh, with a search for the band edges over many further k-points): 15 s on 16 vCPUs (AMD EPYC).", "Together these used 20 vCPU-minutes.", "Of these, the runs added for a study of the band edges with spin–orbit coupling (methods run: r²SCAN, r²SCAN+SOC) used 13 vCPU-minutes.", "A calculation may also rest on runs that weren't added for it."]}}